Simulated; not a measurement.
{"material": "amorphous LaAlO₃", "defect": "interstitial B", "method": "These results are calculated by density functional theory, in the hybrid HSE06 unless a key names another functional. The film is modelled by 6 periodic cells, with no surface, which were chosen from 8 for a low energy and a wide gap. First the learned potential PET-MAD-S 1.6 quenched them from the melt at about 60 K/ps, with springs to keep hot anions from pairing. r²SCAN then aged each by keeping whichever of over 100 local disturbances lowered it, and r²SCAN+rVV10 relaxed it to zero stress. Plain r²SCAN then relaxed its atoms once more. Each site is a random hollow of a cell. The film only relaxes about the defect, and isn't melted or annealed with it, so an impurity that was there during growth may be bonded otherwise. The search can move the defect by a bond or more, and to another place at each charge. Our plane-wave PAW DFT code relaxed each charge at fixed volume and spin, first in r²SCAN (500 eV) from distorted starts and from the neighbouring charges' structures, and then in HSE06 (450 eV) from the best of those, at the k-point (¼, ¼, ¼), with Γ too for the band edges. Spin–orbit coupling and zero-point motion are left out. Charged cells have Kumagai and Oba's correction, and vertical levels that of Gake et al., both in our own code, with the film's dielectric constants from perturbation theory in r²SCAN, at Γ in one to three of its cells.", "known_error": "In our tests, mostly on vacancies, H and main-group guests in oxides and nitrides, a site's thermodynamic level in HSE06 moved by 0.05 eV in VASP at the same structures (root mean square), by 0.2 in a cell four times as large, and by 0.2 with 60% more starts, which moved a mean of six sites by 0.1. Most hardly moved, and a few by 1 eV or more. Those starts moved HSE06's vertical levels by 0.4 eV, and formation energies in both HSE06 and r²SCAN by 0.2, apart from two sites in Si₃N₄. Where we compared them, HSE06's gaps of such cells lay from about 1.5 eV under measured ones (SiO₂ and AlN) to about 1 over (Nb₂O₅), so whether a level near an edge is in a real film's gap isn't settled.", "check_against_measurements": "In HSE06, eleven vertical levels in amorphous oxides were 0.9 eV from measured absorption, photoemission and detrapping energies (root mean square), which misses our bar of 0.6, though an absorption also has the attraction that these leave out. The error in a change was 1.2 eV, against 2.1 for predicting none. HSE06's thermodynamic levels in two silicate glasses failed against redox potentials in melts: under 80% of pairs were in order, and changes were worse than predicting none. A melt compensates each charge and these cells don't, and the errors follow the defect's charge, by about 1 eV for each unit.", "warnings": [], "definitions": "A level is the Fermi level at which two relaxed charges are equal in energy, whatever barrier lies between them. A vertical level keeps the atoms of its first charge, and has no attraction between electron and hole. Each method's edges are its own highest filled and lowest empty levels of the same cell with nothing added. They can be tail states, and they and the film's own traps can lie on the miscoordinated atoms that a fast quench leaves. U is the level at which a charge gains an electron less that at which it loses one. It is given only at sites where every carrier is on or beside the defect, and the spin on the B changes in both steps with no bond between anions made or broken, so its mean needn't be the difference of the mean levels. A carrier counts as spread if under about half of it lies in a sphere of 15 atoms' volume. So small a cell can't hold a shallow, hydrogen-like state. A state with no unpaired electron is spin-restricted. Each method has its own state of each charge, which is the lowest that it found, except that one with a spread carrier has to be 0.7 eV lower to count, and one with a carrier trapped elsewhere 0.5 eV. Charges that weren't tried can be lower, as the film itself can trap further carriers. A bond is any contact within 0.45 Å of the covalent radii's sum that no third atom bridges at over 80°. Formation energies have the Fermi level at the method's own valence edge, and exchange atoms with α-rhombohedral B. They leave out what the glass itself gained, where undoing the defect shows a gain. If the B held all the change, its formal valence would be the charge. An atom's spin or share is that in its Voronoi cell.", "charges_tried": ["+3", "+2", "+1"], "site": "3 of 6", "place_angstrom": [10.42, 8.45, 9.46], "the_host_cells_atoms_by_number_of_bonds_in_r2scan": {"Al": {"4": 19, "5": 2}, "La": {"6": 5, "7": 14, "8": 1, "9": 1}, "O": {"3": 23, "4": 38, "5": 2}}, "structure_before_relaxing_made_from_the_r2scan_host": {"lattice_angstrom": [[11.332, 0.289, -0.009], [0.288, 11.696, -0.043], [-0.014, -0.048, 11.391]], "positions_angstrom": {"Al1": [4.22, 6.89, 7.41], "Al2": [6.36, 9.76, 7.39], "Al3": [9.14, 10.61, 2.64], "Al4": [6.61, 5.69, 11.42], "Al5": [6.02, 2.15, 4.17], "Al6": [5.39, 3.03, 1.18], "Al7": [9.27, 9.07, 5.25], "Al8": [6.73, 0.78, 8.24], "Al9": [10.69, 9.24, 0.41], "Al10": [2.46, 10.74, 2.76], "Al11": [7.41, 11.11, 5.25], "Al12": [1.83, 2.21, 9.28], "Al13": [9.64, 5.77, 4.71], "Al14": [2.27, 3.76, 0.57], "Al15": [2.52, 9.67, 0.08], "Al16": [8.37, 2.14, 6.21], "Al17": [7.69, 10.4, 10.29], "Al18": [0.33, 8.42, 3.4], "Al19": [1.83, 5.72, 2.81], "Al20": [10.42, 1.6, 8.35], "Al21": [4.08, 7.48, 1.73], "La22": [7.16, 7.53, 2.71], "La23": [0.74, 7.24, 6.71], "La24": [10.28, 5.28, 1.05], "La25": [4.07, 8.84, 4.82], "La26": [1.41, 10.44, 8.62], "La27": [11.18, 1.09, 0.65], "La28": [5.16, 8.24, 10.09], "La29": [1.58, 6.44, 10.12], "La30": [5.7, 11.02, 2.06], "La31": [7.32, 6.85, 6.57], "La32": [8.86, 7.44, 9.9], "La33": [4.57, 4.0, 8.62], "La34": [3.71, 0.55, 6.22], "La35": [1.33, 3.65, 6.16], "La36": [4.19, 0.34, 10.24], "La37": [10.05, 4.83, 7.87], "La38": [11.36, 0.13, 5.2], "La39": [4.44, 5.01, 4.81], "La40": [2.5, 2.06, 3.14], "La41": [8.19, 2.7, 10.36], "La42": [8.75, 2.63, 3.09], "O43": [0.9, 5.41, 8.15], "O44": [11.14, 5.66, 5.6], "O45": [5.4, 5.62, 7.05], "O46": [6.68, 6.4, 9.81], "O47": [0.99, 8.23, 8.74], "O48": [1.59, 5.32, 1.06], "O49": [2.4, 3.65, 10.2], "O50": [7.17, 2.9, 5.22], "O51": [5.68, 11.31, 8.11], "O52": [2.44, 10.52, 6.48], "O53": [1.12, 2.66, 1.25], "O54": [5.78, 10.42, 5.69], "O55": [2.11, 4.34, 3.9], "O56": [7.66, 9.73, 2.36], "O57": [4.38, 2.38, 4.61], "O58": [1.89, 9.23, 3.41], "O59": [7.91, 9.44, 6.34], "O60": [3.21, 10.84, 1.17], "O61": [9.77, 1.91, 5.15], "O62": [5.22, 8.37, 7.45], "O63": [3.37, 9.92, 9.95], "O64": [4.96, 8.77, 2.56], "O65": [3.75, 3.53, 1.46], "O66": [8.91, 7.47, 4.58], "O67": [0.89, 0.22, 2.89], "O68": [9.0, 2.55, 7.82], "O69": [10.5, 9.46, 2.22], "O70": [1.67, 1.52, 5.32], "O71": [3.71, 6.55, 9.04], "O72": [6.22, 3.98, 11.37], "O73": [3.38, 6.54, 3.02], "O74": [3.4, 4.09, 6.66], "O75": [10.83, 7.5, 11.33], "O76": [9.23, 0.47, 2.06], "O77": [9.17, 9.74, -0.37], "O78": [10.13, 1.41, 10.04], "O79": [1.7, 0.75, 10.23], "O80": [11.07, 11.86, 7.42], "O81": [11.04, 9.12, 5.07], "O82": [8.59, 5.1, 5.97], "O83": [5.89, 6.99, 4.61], "O84": [8.08, 6.33, 0.85], "O85": [9.42, 4.93, 10.08], "O86": [7.49, 0.6, 6.64], "O87": [9.46, 3.07, 0.93], "O88": [0.76, 9.86, 11.37], "O89": [0.43, 2.48, 8.23], "O90": [7.25, 9.23, 8.97], "O91": [6.58, 0.5, 3.95], "O92": [6.18, 2.37, 8.69], "O93": [3.1, 7.04, 6.08], "O94": [3.8, 11.29, 3.76], "O95": [7.56, 0.32, 9.71], "O96": [3.06, 8.03, 0.41], "O97": [5.42, 6.73, 0.87], "O98": [9.02, 10.65, 4.44], "O99": [5.25, 1.35, 0.69], "O100": [0.45, 6.73, 3.13], "O101": [9.46, 4.92, 3.2], "O102": [3.29, 1.79, 8.36], "O103": [9.52, 7.13, 7.76], "O104": [6.15, 10.3, -0.23], "O105": [6.32, 3.06, 2.68], "B106": [10.42, 8.45, 9.46]}}, "gap_in_hse06_ev": 5.32, "gap_in_r2scan_ev": 4.25, "levels": [{"charges": "+3/+2", "above_valence_edge_in_hse06_ev": 4.58, "below_conduction_edge_in_hse06_ev": 0.74, "above_valence_edge_in_r2scan_ev": 4.02, "notes_on_hse06": ["Here a carrier lies mainly on the film's atoms beyond the defect's first neighbours at charge +2, in a trap that the film has anyway or that the defect made."]}, {"charges": "+2/+1", "above_valence_edge_in_hse06_ev": 3.76, "below_conduction_edge_in_hse06_ev": 1.57, "above_valence_edge_in_r2scan_ev": 2.76, "notes_on_hse06": ["Here a carrier lies mainly on the film's atoms beyond the defect's first neighbours at charge +2, in a trap that the film has anyway or that the defect made."]}, {"charges": "+3/+1", "above_valence_edge_in_hse06_ev": 4.17, "below_conduction_edge_in_hse06_ev": 1.15, "above_valence_edge_in_r2scan_ev": 3.39}], "vertical_levels": [{"from_charge": "+1", "to_charge": "+2", "above_valence_edge_in_hse06_ev": 1.33, "below_conduction_edge_in_hse06_ev": 4.0}], "states_in_hse06": [{"charge": "+3", "unpaired_electrons": 0, "lowest_of_the_charges_tried_at_fermi_levels": "below 4.17 eV", "formation_energy_in_r2scan_ev": -8.8, "correction_included_in_hse06_ev": 0.74, "bonds_of_the_added_B": "O at 1.36, O at 1.36, O at 1.38 Å", "unpaired_electrons_tried_in_either_method": [0], "starts": {"HSE06": 2, "r²SCAN": 16}, "largest_force_ev_per_angstrom": 0.047, "relaxed_positions_of_atoms_that_moved_over_0.15_angstrom": {"Al1": [3.14, 6.26, 7.41], "Al5": [5.89, 2.13, 4.32], "Al7": [9.51, 9.21, 5.42], "Al9": [10.75, 9.35, 0.31], "Al10": [2.64, 10.78, 2.64], "Al12": [1.85, 2.31, 9.14], "Al13": [9.46, 5.64, 4.9], "Al16": [8.3, 2.26, 6.27], "Al17": [7.67, 10.24, 10.18], "Al18": [0.55, 8.59, 3.06], "Al19": [2.06, 5.76, 2.76], "Al20": [10.38, 1.74, 8.44], "Al21": [4.24, 7.58, 1.64], "La22": [7.35, 7.48, 2.73], "La23": [0.67, 7.1, 5.7], "La24": [10.38, 5.13, 1.22], "La25": [4.28, 8.76, 4.88], "La26": [1.25, 10.36, 8.53], "La28": [5.1, 8.13, 9.78], "La29": [1.35, 6.35, 10.23], "La30": [5.89, 10.96, 2.03], "La31": [7.32, 7.07, 6.73], "La32": [8.98, 7.32, 10.23], "La33": [4.68, 4.01, 8.93], "La35": [1.82, 3.64, 6.23], "La36": [4.24, 0.2, 10.31], "La39": [4.75, 4.95, 4.48], "La41": [7.92, 2.21, 10.68], "La42": [8.56, 2.62, 3.16], "O43": [-1.74, 6.97, 7.9], "O44": [11.05, 5.28, 5.63], "O45": [4.07, 4.89, 6.79], "O46": [6.75, 6.14, 9.65], "O47": [0.05, 8.12, 9.0], "O50": [7.04, 3.01, 5.29], "O52": [2.31, 10.6, 6.47], "O53": [0.95, 2.72, 1.28], "O55": [2.33, 4.45, 3.95], "O56": [7.83, 9.67, 2.44], "O57": [4.27, 2.42, 4.86], "O58": [2.2, 9.16, 3.05], "O60": [3.36, 10.89, 1.0], "O61": [9.61, 1.98, 5.13], "O62": [5.31, 8.35, 7.25], "O63": [3.32, 9.84, 9.79], "O64": [5.17, 8.74, 2.61], "O65": [3.66, 3.11, 1.3], "O66": [9.15, 7.47, 4.89], "O69": [10.66, 9.71, 2.05], "O73": [3.67, 6.45, 2.86], "O74": [1.44, 5.7, 7.69], "O75": [10.93, 7.58, 11.67], "O79": [1.89, 0.74, 9.89], "O80": [11.15, 12.07, 7.48], "O81": [11.19, 9.33, 4.59], "O82": [8.47, 5.17, 6.28], "O83": [6.07, 6.87, 4.67], "O84": [8.17, 6.17, 0.74], "O85": [10.51, 5.46, 10.12], "O87": [9.31, 3.11, 1.0], "O88": [0.84, 9.93, 11.2], "O89": [0.38, 2.68, 8.23], "O90": [7.25, 9.09, 8.88], "O92": [6.05, 2.21, 8.92], "O93": [2.93, 7.24, 5.98], "O94": [3.91, 11.47, 3.62], "O95": [7.61, 0.15, 9.59], "O97": [5.59, 6.87, 0.75], "O98": [9.12, 10.76, 4.52], "O99": [5.78, 1.34, 0.61], "O100": [0.75, 6.83, 3.24], "O101": [9.18, 5.02, 3.31], "O102": [3.16, 2.37, 7.94], "O103": [10.58, 9.17, 6.93], "O105": [6.01, 3.16, 2.85], "B106": [10.49, 8.31, 7.97]}}, {"charge": "+2", "unpaired_electrons": 1, "carriers": "some trapped elsewhere in the film", "formation_energy_in_r2scan_ev": -4.79, "correction_included_in_hse06_ev": 0.43, "bonds_of_the_added_B": "O at 1.35, O at 1.36, O at 1.38 Å", "atoms_with_most_spin": [{"atom": "La26", "spin": 0.2, "from_the_added_atom_angstrom": 3.1, "bonds": "O at 2.30, O at 2.37, O at 2.45, O at 2.56, O at 2.81, O at 2.83 Å"}, {"atom": "Al1", "spin": 0.19, "from_the_added_atom_angstrom": 4.5, "bonds": "O at 1.77, O at 1.80, O at 1.83, O at 1.83 Å"}], "other_minima": [{"uncorrected_energy_over_this_in_hse06_ev": 0.51, "unpaired_electrons": 1, "carriers": "on or beside the defect"}], "unpaired_electrons_tried_in_either_method": [1], "starts": {"HSE06": 2, "r²SCAN": 28}, "largest_force_ev_per_angstrom": 0.012, "relaxed_positions_of_atoms_that_moved_over_0.15_angstrom": {"Al1": [3.13, 6.29, 7.46], "Al5": [5.9, 2.15, 4.32], "Al7": [9.51, 9.17, 5.41], "Al10": [2.62, 10.79, 2.64], "Al13": [9.49, 5.63, 4.9], "Al17": [7.63, 10.21, 10.2], "Al18": [0.53, 8.57, 3.07], "Al19": [2.04, 5.75, 2.77], "Al21": [4.22, 7.59, 1.63], "La23": [0.74, 7.09, 5.75], "La24": [10.38, 5.14, 1.22], "La25": [4.2, 8.77, 4.9], "La26": [1.28, 10.08, 8.4], "La28": [5.04, 8.12, 9.76], "La29": [1.33, 6.37, 10.17], "La30": [5.86, 10.96, 2.03], "La31": [7.3, 7.03, 6.71], "La32": [8.95, 7.29, 10.23], "La33": [4.68, 4.01, 8.99], "La35": [1.84, 3.62, 6.29], "La39": [4.64, 5.03, 4.56], "La41": [7.92, 2.16, 10.7], "La42": [8.58, 2.6, 3.13], "O43": [-1.84, 6.92, 7.88], "O44": [11.07, 5.29, 5.67], "O45": [4.05, 4.82, 6.88], "O46": [6.74, 6.13, 9.67], "O47": [-0.21, 8.12, 9.11], "O53": [0.92, 2.76, 1.31], "O55": [2.29, 4.43, 3.95], "O56": [7.79, 9.68, 2.44], "O57": [4.28, 2.44, 4.88], "O58": [2.18, 9.17, 3.06], "O60": [3.33, 10.89, 1.01], "O62": [5.28, 8.33, 7.25], "O63": [3.29, 9.91, 9.77], "O64": [5.13, 8.75, 2.63], "O65": [3.64, 3.11, 1.29], "O66": [9.14, 7.45, 4.86], "O69": [10.64, 9.68, 2.05], "O71": [3.71, 6.29, 9.13], "O73": [3.64, 6.44, 2.82], "O74": [1.44, 5.64, 7.72], "O75": [10.9, 7.54, 11.7], "O79": [1.87, 0.89, 10.2], "O80": [11.26, 11.99, 7.48], "O81": [11.2, 9.32, 4.62], "O82": [8.47, 5.15, 6.26], "O83": [6.07, 6.87, 4.66], "O84": [8.14, 6.16, 0.77], "O85": [10.49, 5.44, 10.09], "O87": [9.29, 3.13, 0.97], "O88": [0.81, 9.89, 11.18], "O89": [0.4, 2.64, 8.24], "O90": [7.21, 9.08, 8.88], "O92": [6.11, 2.21, 8.92], "O93": [3.06, 6.92, 5.77], "O94": [3.9, 11.49, 3.61], "O95": [7.61, 0.1, 9.59], "O97": [5.58, 6.88, 0.75], "O99": [5.75, 1.34, 0.6], "O100": [0.74, 6.83, 3.26], "O101": [9.26, 4.97, 3.32], "O102": [3.17, 2.24, 8.05], "O103": [10.55, 9.11, 6.94], "O105": [6.03, 3.15, 2.83], "B106": [10.36, 8.27, 7.99]}}, {"charge": "+1", "unpaired_electrons": 0, "carriers": "on or beside the defect", "lowest_of_the_charges_tried_at_fermi_levels": "above 4.17 eV", "formation_energy_in_r2scan_ev": -2.03, "correction_included_in_hse06_ev": 0.15, "bonds_of_the_added_B": "O at 1.36, O at 1.38, La at 2.62, La at 3.05 Å", "other_minima": [{"uncorrected_energy_over_this_in_hse06_ev": 0.74, "unpaired_electrons": 0, "carriers": "some trapped elsewhere in the film"}], "unpaired_electrons_tried_in_either_method": [0, 2], "starts": {"HSE06": 2, "r²SCAN": 42}, "largest_force_ev_per_angstrom": 0.024, "relaxed_positions_of_atoms_that_moved_over_0.15_angstrom": {"Al1": [3.77, 7.01, 7.43], "Al2": [6.19, 9.77, 7.38], "Al5": [5.96, 2.18, 4.33], "Al7": [9.35, 9.09, 5.42], "Al9": [10.65, 9.18, 0.27], "Al12": [2.09, 2.43, 8.77], "Al13": [9.5, 5.77, 4.82], "Al14": [2.34, 3.62, 0.45], "Al18": [0.41, 8.43, 3.14], "Al19": [1.89, 5.66, 2.6], "Al20": [10.57, 1.63, 8.35], "La23": [0.84, 7.24, 6.21], "La25": [4.0, 9.02, 4.82], "La26": [1.59, 10.26, 8.33], "La27": [11.03, 1.05, 0.79], "La29": [1.5, 6.45, 9.8], "La31": [7.09, 6.89, 6.61], "La32": [8.74, 7.24, 10.1], "La33": [4.84, 4.22, 8.81], "La34": [3.6, 0.66, 6.32], "La35": [1.53, 3.74, 6.02], "La36": [4.27, 0.23, 10.34], "La39": [4.5, 5.16, 4.6], "O43": [-0.59, 7.06, 8.6], "O45": [4.99, 5.59, 6.94], "O46": [6.58, 6.14, 9.8], "O47": [2.18, 7.96, 7.98], "O48": [1.54, 5.13, 0.89], "O49": [2.69, 3.39, 10.13], "O52": [2.46, 10.47, 6.18], "O53": [1.31, 2.37, 1.07], "O54": [5.58, 10.58, 5.75], "O57": [4.32, 2.49, 4.78], "O58": [2.03, 9.15, 3.11], "O59": [7.63, 9.42, 6.22], "O60": [3.07, 10.93, 0.99], "O62": [5.02, 8.36, 7.38], "O69": [10.56, 9.54, 2.04], "O71": [3.78, 6.38, 9.15], "O73": [3.44, 6.44, 2.83], "O74": [1.21, 5.25, 7.88], "O76": [9.22, 0.49, 2.23], "O77": [9.1, 9.59, -0.47], "O78": [10.33, 1.46, 10.05], "O79": [2.44, 0.7, 8.85], "O80": [11.27, 11.91, 7.41], "O81": [11.12, 9.18, 4.7], "O82": [8.54, 5.2, 6.21], "O83": [5.99, 6.84, 4.51], "O88": [0.74, 9.7, 11.05], "O89": [0.46, 2.62, 8.11], "O90": [7.09, 9.14, 8.94], "O93": [3.12, 6.9, 5.73], "O94": [3.81, 11.37, 3.6], "O100": [0.53, 6.71, 2.95], "O101": [9.32, 4.98, 3.28], "O102": [3.23, 2.93, 7.5], "O103": [10.19, 8.87, 6.98], "O105": [6.22, 3.09, 2.82], "B106": [9.76, 7.83, 7.75]}}]}